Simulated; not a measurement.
{"fragment": "SiH3SiH2", "formula": "Si2H5", "covered_by": "Si*, 14 in the cell, or 14.4 a nm²", "face": "CsCl-type RuSi(110)", "about": "Part of a network of reactions for the thermal atomic layer deposition of RuSi on itself. The slab was cut from the crystal at rev-vdW-DF2's lattice (a = 2.931 Å), and is 6.3 Å thick, with its lowest 50% of atoms held and Ru and Si outermost. In rev-vdW-DF2 it had the lowest surface energy of 8 endings of 5 low-index faces that aren't polar, each in its smallest cell, at chemical potentials midway between those of the film's equilibria with its two neighbouring solids. In rev-vdW-DF2's tests of this slab with Cl, CO and an adatom, a finer k-mesh than the energies' moved an energy of adsorption by up to 0.03 eV (1.5%), a wider cell (where the site was the same) by 0.02 eV (1.1%), and more held layers by 0.04 eV (2.2%), where the percentages are of those energies' mean size. The film is taken to be this form of the crystal, though it may grow in another, or be amorphous.", "method": "Plane-wave PAW DFT in our DFT code. rev-vdW-DF2 made the structures and vibrations, from starts that learned potentials proposed, and r²SCAN+rVV10, optB88-vdW and RPBE are single points on those structures. optB88-vdW is close kin to rev-vdW-DF2, so their agreement shows little. RPBE has no dispersion, so it binds large fragments too weakly, to the slab and to each other. A star marks what is adsorbed. Energies are electronic, with no zero-point energy unless they say so. PET-MAD ran with D3 dispersion. The slab is Ru32Si32, with its lowest 32 atoms held, in a cell of 0.97 nm² by 27.5 Å, with a dipole correction. Its k-mesh is 2×2 shifted for structures and 3×3 for energies, which are extrapolated from a Gaussian smearing of 0.2 eV. Each energy had a search for lower electronic states. rev-vdW-DF2's also tested for a magnet, and the other methods have spin only where it found one. In a bond or a structure the slab's atoms are marked (s) and the layer's (l), and z is from the slab's highest atom under the layer alone. Atoms count as bonded within 1.22 times the sum of their covalent radii plus 0.1 Å, and hollows of different stacking aren't told apart. Wavenumbers are with the slab held still, so by the reduced mass the stretch of a bond to one of its atoms is too low, by up to about half where that atom is much the lighter. The layer is held still too, so the stretch of a heavy atom's bond to one of its light atoms can be several times too low. The layer serves as the surface. Its atoms stay near their places in the lowest arrangement found in which all touch the slab, and none of the slab's moves by over about 1.8 Å. Each energy is taken against that layer alone. Whatever the equation names is added to the whole layer. Whether such a layer would form, or last at a process's temperature, isn't tested here.", "the_layer_alone_in_rev-vdW-DF2": {"copies_by_their_bonds": {"Si to 1 Ru and 1 Si": 10, "Si to 2 Ru and 1 Si": 4}, "contacts_of_bonding_length_between_copies": {"Si–Si": 22}}, "known_errors": ["Against 9 binding energies of H, O and small molecules on Ru, Rh and Ir, derived from measurements, the mean absolute error was 0.33 eV (29% of the mean size) in rev-vdW-DF2, 0.49 (43%) in r²SCAN+rVV10, 0.33 (29%) in optB88-vdW and 0.29 (25%) in RPBE. In rev-vdW-DF2, all of them were too strong. RPBE's error is mostly that of NH₃ and two alkanes, which it binds too weakly or not at all. In rev-vdW-DF2, 7 differences between them of over 0.2 eV (0.61 on average) were 25% off, and 100% had the right sign. So rev-vdW-DF2 missed our pass mark (0.2 eV and 25%, with differences under 50% off and 85% right in sign). Trends between faces are barely tested. No measured case had a halogen, a precursor or a large ligand, or was on Mo or a compound.", "That check is of clean faces. Among spectators only two values were checked, water's binding among O on Ru and CO's barrier to burning among O on Rh (with 0.44 of a layer, against the measured 0.5), and the mean absolute error was 0.18 eV (20% of the mean size) in rev-vdW-DF2, 0.33 (37%) in r²SCAN+rVV10, 0.18 (21%) in optB88-vdW and 0.27 (30%) in RPBE. These are too few for a pass.", "A lower arrangement may exist. A fragment that is no step's reactant has seldom had such a start.", "Of 161 random states and tops on covered faces, a search twice as long from another seed found one lower by over 0.1 eV for 29 (18%), by 1.12 eV at most, and only a higher one for 25. It found one for 1 of the 2 that had none.", "In 14 random cases with no spin in the narrower cells, VASP's r²SCAN+rVV10 gave the saddles' heights over their two ends within 0.008 eV of this program's on average (1.0% of their mean size), and 0.04 eV at worst."], "search": "The learned potential PET-MAD relaxed 40 starts, and then 16 changes to the lowest. Another learned potential relaxed the lowest again, with more starts. DFT relaxed 5 of the proposed structures.", "reaction": "2 SiH4(g) → SiH3SiH2* + 1.5 H2(g)", "its_energy_eV": {"covered": {"rev-vdW-DF2": -0.48, "r²SCAN+rVV10": -0.41, "optB88-vdW": -0.61, "RPBE": 0.07, "range": "0.68 eV, 173% of their mean size (0.20 eV without RPBE)", "signs": "differ, but only by RPBE's"}, "clean": {"rev-vdW-DF2": -2.38, "r²SCAN+rVV10": -2.55, "optB88-vdW": -2.12, "RPBE": -1.42}}, "rise_from_the_clean_face_eV": {"rev-vdW-DF2": 1.9, "r²SCAN+rVV10": 2.14, "optB88-vdW": 1.51, "RPBE": 1.49, "range": "0.65 eV, 37% of their mean size (0.63 eV without RPBE)", "signs": "agree"}, "in_rev-vdW-DF2": {"bonded": "Si to 1 Si", "bonded_on_the_clean_face": "Si to 2 Ru and 2 Si; Si to 2 Ru; H to 1 Ru", "bonds_to_the_slab_Å": {"Si1–Si(l)": [2.36]}, "own_bonds_Å": {"Si1–H2": 1.5, "Si1–H3": 1.5, "Si1–Si4": 2.35, "Si4–H5": 1.5, "Si4–H6": 1.5, "Si4–H7": 1.5}, "bader_charge_e": -0.02, "bader_charges_e": {"Si1": 1.28, "H2": -0.64, "H3": -0.64, "Si4": 1.92, "H5": -0.64, "H6": -0.65, "H7": -0.65}, "work_function_eV": {"the_layer_alone": 4.31, "with_it": 4.43}, "wavenumbers_cm-1": "40 50 71 100 157 263 333 417 468 478 647 653 838 881 909 913 2099 2117 2126 2135 2147", "structure_Å": "Si1 0.00 0.00 5.21; H2 1.39 0.39 5.61; H3 -0.36 -1.27 5.93; Si4 -1.51 1.68 5.85; H5 -1.52 1.88 7.33; H6 -1.13 2.98 5.20; H7 -2.89 1.32 5.41; Si(l) -0.11 -0.35 2.88"}, "doubts": ["Some of these results are doubtful; see the notes after them."], "notes_on_the_results": {"doubts": ["SiH3SiH2* moves an atom of the slab or the layer by 0.82 Å, so it doesn't simply lie on the face as that was cut.", "SiH3SiH2* on the clean face is 0.63 eV higher in rev-vdW-DF2 in the lowest pose found with no bond past the usual limit.", "In rev-vdW-DF2 1 of 6 starts of SiH3SiH2* on the clean face didn't stay as they were. The lowest of those became SiH2SiH2* + H*, 0.37 eV above the given state, which may be short-lived."]}, "run_times": ["a search for a fragment's layers with the learned potential PET-MAD (84 atoms): 1,604 s on 16 vCPUs (AMD EPYC).", "anneals by molecular dynamics, and relaxations with a learned potential, and not DFT (78 atoms): 102 s on one shared H100.", "relaxations with a learned potential, and not DFT, 2 runs (78 to 85 atoms): 2 to 10 s each on one shared H100.", "rev-vdW-DF2 relaxation of a slab in our DFT code, 10 runs (78 to 85 atoms): 53 to 205 s each on 16 vCPUs (AMD EPYC, Intel Xeon).", "rev-vdW-DF2 single point on a slab in our DFT code, with a search for lower electronic states, 4 runs (78 to 85 atoms): 35 to 338 s each on 16 vCPUs (AMD EPYC, Intel Xeon).", "a search for a fragment's poses with the learned potential PET-MAD (85 atoms): 147 s on 16 vCPUs (AMD EPYC).", "r²SCAN+rVV10 single point on a slab in our DFT code, with a search for lower electronic states, 2 runs (78 to 85 atoms): 134 to 172 s each on 16 vCPUs (Intel Xeon).", "optB88-vdW single point on a slab in our DFT code, with a search for lower electronic states, 2 runs (78 to 85 atoms): 30 to 38 s each on 16 vCPUs (AMD EPYC).", "RPBE single point on a slab in our DFT code, with a search for lower electronic states, 2 runs (78 to 85 atoms): 29 to 30 s each on 16 vCPUs (AMD EPYC).", "rev-vdW-DF2 force constants of an adsorbate by finite differences in our DFT code, 2 runs (85 atoms): 237 to 243 s each on 16 vCPUs (AMD EPYC, Intel Xeon)."]}